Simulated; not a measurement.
{"formula": "Pd5BiTe", "space_group": "P4/mmm", "property": "electric field gradients and quadrupole couplings", "method": {"name": "r²SCAN", "program": "our DFT code", "known_error": "In our tests on 74 crystals, 83 quadrupole couplings of various elements lay typically 10% from the measured ones, and within 25% four times in five, though small ones can be far off."}, "notes": ["The gradients are for atoms at rest. Vzz is the tensor's principal value of largest size. A coupling is the size of eQVzz/h, for the isotope's tabulated quadrupole moment Q (Stone, IAEA, INDC(NDS)-0833, 2021, and for Bi arXiv:2503.19488). A site's number counts its element's sites in the structure's order. The gradients are calculated with harder PAW data than usual, which can change the gradients at elements other than Bi by about a tenth.", "Spin–orbit coupling is left out, which can move the gradients at and beside Bi and Te. In our tests it moved some heavy elements' by next to nothing, and Bi's in Bi₂Se₃ by over half."], "caution": "Some of these results are doubtful; see the notes after them.", "structure": {"cell": {"a": 4.287, "c": 7.022}, "sites": [["Pd", "1a", 0, 0, 0], ["Pd", "4i", 0, 0.5, 0.2747], ["Bi", "1c", 0.5, 0.5, 0], ["Te", "1b", 0, 0, 0.5]], "relaxed_in": "r²SCAN", "starting_structure": "a calculated one from the Alexandria database"}, "values": {"sites": {"Pd1": {"Vzz_1e21_V_per_m2": -1.22, "asymmetry": 0.0, "isotope": "105Pd", "quadrupole_coupling_size_MHz": 19.5, "highest_NQR_line_MHz": 5.86}, "Pd2": {"Vzz_1e21_V_per_m2": 1.6, "asymmetry": 0.9, "isotope": "105Pd", "quadrupole_coupling_size_MHz": 25.5, "highest_NQR_line_MHz": 6.85}, "Bi": {"Vzz_1e21_V_per_m2": -4.86, "asymmetry": 0.0, "Vzz_axis": "along c", "isotope": "209Bi", "quadrupole_coupling_size_MHz": 49.6, "highest_NQR_line_MHz": 8.26}, "Te": {"Vzz_1e21_V_per_m2": 13.3, "asymmetry": 0.0}}}, "ground_state": {"method": "r²SCAN", "program": "our DFT code", "energy_above_hull_meV_per_atom": 41, "magnetic_order": "none"}, "notes_on_the_results": {"notes": ["By Löwdin's projections, Bi's p orbital along the axis of Vzz holds 1.08 electrons, and the two across it 1.06 each on average. These counts move charge from anions to cations, so they compare only between sites with like neighbours, and to about 0.03 electron. In our tests an imbalance of under 0.2 electron followed the gradient poorly.", "The gradient at Pd1 and Pd2 is what is left of large parts that cancel. In our repeats of gradients over 0.3 × 10²¹ V/m² that passed our other checks, our DFT code's and VASP's sizes differed by over a quarter at 3 of 36 sites of Pd and 12 of 55 of Pt.", "At Pd1, Pd2 and Te, a coarser mesh of k-points may change the gradient by up to a quarter, or by 0.04 × 10²¹ V/m² where it is small.", "Where the asymmetry is near 1, Vzz's sign and axis say little."]}, "run_times": {"this_property": ["Our DFT code, r²SCAN single point with electric field gradients (7 atoms, 3,072 k-points, 800 eV cutoff): 29 s on 16 vCPUs (AMD EPYC).", "Our DFT code, r²SCAN single point with electric field gradients (7 atoms, 1,440 k-points, 800 eV cutoff): 52 s on 4 vCPUs (AMD EPYC).", "Our DFT code, r²SCAN single point (7 atoms, 640 k-points): 20 s on 4 vCPUs (AMD EPYC).", "Together these used 13 vCPU-minutes."]}}